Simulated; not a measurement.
{"formula": "La5Sb3Br", "space_group": "P6_3/mcm", "property": "electron–phonon coupling and superconductivity", "method": {"name": "Harmonic phonons and their coupling to the electrons by linear response in r²SCAN, without spin–orbit coupling, and then the isotropic Eliashberg equations, with an assumed μ* of 0.13, the conventional value (arXiv:cond-mat/9604124), which we take at the phonons' root mean square energy", "program": "dft", "known_error": "In our tests on 39 superconductors it gave 0.3 to 5.5 times the measured transition temperature, and typically 1.3 times, on 20 its λ was typically 1.5 times the value inferred from experiment, and a few metals that hardly superconduct, or don't, got transitions of up to 12 K."}, "notes": ["The mesh of phonons stands for a supercell 14 Å wide. The electrons' smearing of 0.4 eV, with which the phonons were calculated, can hide a weak charge-density wave. For the sums over the Fermi surface, the phonons and their coupling were interpolated onto a much denser mesh.", "A transition temperature of zero means that none was found down to 0.1 K."], "values": {"electron_phonon_coupling_lambda": 0.35, "lambda_by_the_element_that_moves": {"La": 0.22, "Sb": 0.11, "Br": 0.02}, "three_lowest_branches_share_of_lambda_percent": 5, "most_strongly_coupled_share_of_the_zone_that_gives_half_of_lambda_percent": 42, "superconducting_temperature_K": 0.0, "superconducting_temperature_at_other_mu_star_K": {"0.10": 0.22, "0.16": 0}, "superconducting_temperature_anisotropic_K": 0.0, "sommerfeld_coefficient_with_phonon_enhancement_mJ_per_K2_per_mol_of_formula_units": 17, "states_of_both_spins_at_fermi_level_per_eV_per_atom": 0.61, "plasma_energy_eV": 2.3, "root_mean_square_fermi_speed_1e6_m_per_s": 0.32, "coupling_weighted_logarithmic_mean_phonon_energy_meV": 11, "coupling_weighted_root_mean_square_phonon_energy_meV": 11, "lambda_times_mean_square_phonon_energy_meV2": 46, "phonon_energy_below_which_half_of_lambda_lies_meV": 11, "highest_phonon_energy_meV": 22}, "structure": {"cell": {"a": 9.639, "c": 6.756}, "sites": [["La", "4d", "1/3", "2/3", 0], ["La", "6g", 0.2756, 0, 0.25], ["Sb", "6g", 0.6181, 0, 0.25], ["Br", "2b", 0, 0, 0]], "relaxed_in": "r²SCAN+rVV10", "starting_structure": "a calculated one from the Materials Project"}, "ground_state": {"method": "r²SCAN+rVV10", "program": "dft", "energy_above_hull_meV_per_atom": 0, "magnetic_order": "none"}, "notes_on_the_results": {"notes": ["The values aren't for the structure given, but for the one to which it relaxes again in r²SCAN without dispersion forces, where its volume is 1.6% larger.", "With an eighth of the points on the mesh for the Fermi surface, λ comes out 2% higher. The full mesh's density of states is within 3% of the converged one. The phonons' own mesh wasn't refined."]}, "run_times": {"this_property": ["r²SCAN single point (18 atoms, 36 k-points): 28 s on 4 vCPUs (Intel Xeon).", "r²SCAN single point (18 atoms, 200 k-points): 26 s on 16 vCPUs (Intel Xeon).", "r²SCAN relaxation (18 atoms, 96 k-points, 5 steps): 16 s on 16 vCPUs (Intel Xeon).", "r²SCAN DFPT electron–phonon coupling with its ground state, Boltzmann resistivity and Eliashberg equations (18 atoms, 4×4×4 k-mesh, 2×2×2 q-mesh, 12×12×12 fine k- and q-mesh): 47 min on 60 vCPUs (Intel Xeon).", "Together these used 47 vCPU-hours."]}}